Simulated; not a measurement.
{"material": "amorphous Si₀.₆Er₀.₄O₁.₈ on monolayer MoS₂", "family": "amorphous insulators on monolayer channels", "design": {"channel": "MoS2", "host": "Si", "guest": "Er", "share": 0.4, "nitrogen": 0}, "what": "one periodic stack of amorphous Si₀.₆Er₀.₄O₁.₈ and monolayer MoS₂, with two interfaces", "formula": "Er18Mo12H8O85S24Si27", "method": "A stack is periodic, with one perfect trigonal prismatic sheet of 12 formula units between the two faces of a film of the insulator. The film was melted and quenched alone by the learned potential PET-MAD, with every mass set to 25 u, and four hydrogens on each face, which extra anions balance (two H₂O in an oxide). Restraints kept it within 21 Å, the anions apart, and each hydrogen on an anion near its face. That potential, with D3's dispersion, laid the sheet on the film and set the stack's height. Then r²SCAN+rVV10 relaxed its atoms for up to about eight steps at Γ, and r²SCAN at one other k-point lined up the sheet and the film's middle by the potentials at their atoms. The insulator's edges are medians over 6 cells of the glass alone, which PET-MAD quenched and r²SCAN relaxed. They are from PBE0 with 1/ε∞ of exact exchange, in one snapshot of PET-MAD's zero-point and 300 K vibrations. The sheet is cut from the 2H crystal, as r²SCAN+rVV10 relaxes that. Its edges are the free sheet's in HSE06, each moved as spin–orbit coupling moves r²SCAN's. The code is our DFT code, but for the crystal, the spin–orbit shifts and the glass's ε∞, which are VASP's.", "check_against_measurements": {"summary": "This method failed its check, against 20 barriers for holes by photoemission on MoS₂ and WS₂ of one or more layers. A change of insulator was 1.31 eV off (root mean square), where 0.5 was allowed and predicting no change gives 1.28. The values were 1.0 eV off, and the worst, one each of TiO₂ and ZnO, 2.5 eV. Three changes of channel on silica were 0.95 eV off, against 0.57. Six conduction edges by internal photoemission were from 0.4 eV too low to 1.4 eV too high. These figures are from before hydrogen was tethered to the anions in the melt. The channel's gap, which the barrier for electrons subtracts, is unchecked, as are the density, the permittivity and the bonds.", "properties": {}}, "known_limit": "Where our DFT code holds a lanthanide's 4f shell in the core, it uses pslibrary's PAW files with an added f projector. That projector was set by agreement with VASP, so a repeat in VASP isn't wholly independent.", "caveats": ["The barriers rest on the dipoles of the film's faces, which the potential and the assumed amount of hydrogen set, and the standard errors leave that out. The potential feels no long-range field, and nothing keeps a film unpolarised. So a stack's barriers are for the film's middle, between faces whose own can differ by 2 eV. An insulator that is grown on a sheet may meet it quite differently, and its screening of the sheet's gap isn't included.", "A stack has a gap if r²SCAN gives it over 0.3 eV at its one k-point. The others are averaged in, and the mean is unsound if they are the majority.", "The learned potential treated Er as Y. DFT has Er with its 4f shell in the core, so the edges leave out any 4f levels.", "By our own rule, a cell is partly crystallised if its cations' strongest Bragg peak is over half a perfect crystal's. Glassy ones have 0.15 to 0.4 of it, and some lie between.", "The hybrid's gaps of these glasses can miss those of real films by about 2 eV either way. Silica's is 9.9 eV against a measured 8.9 (Afanas'ev and Stesmans, 2000).", "The quick quench leaves defects in some films, such as molecules of water, or silicon with under four anions."], "against_photoemission": "This very pair wasn't compared. In the check's SiO₂ on monolayer MoS₂, the insulator's conduction edge over the channel's valence edge is 1.41 eV above one group's measured value. In the check's SiO₂ on multilayer MoS₂, the insulator's conduction edge over the channel's valence edge is 0.97 eV above one group's measured value. This design may miss by another amount.", "this_stack": {"electron_barrier_ev": 2.714, "hole_barrier_ev": 2.677, "r2scan_gap_at_one_k_point_ev": 2.125}, "mean_of_all_stacks": {"electron_barrier_ev": 2.785, "hole_barrier_ev": 2.605, "percent_with_a_gap": 100.0}, "partly_crystallised": false, "strongest_bragg_peak_of_the_cations": 0.15, "closest_pair_across_without_hydrogen": {"atoms": "S–O", "angstrom": 2.96}, "hydrogens_on_no_anion": 0, "oxygens_with_two_or_more_hydrogens": 1, "silicons_with_under_four_anions": 0, "quench_ps": 13.8, "structure_from_learned_potential": {"lattice_angstrom": [[11.0, 0.0, 0.0], [-5.5, 9.526, 0.0], [0.0, 0.0, 27.371]], "sites_fractional": [["Mo", 0.1708, 0.6794, 0.0544], ["S", 0.838, 0.3465, 0.9975], ["S", 0.8382, 0.3463, 0.1111], ["Mo", 0.338, 0.0134, 0.0539], ["S", 0.0047, 0.6791, 0.9975], ["S", 0.0048, 0.6803, 0.1112], ["Mo", 0.1702, 0.1798, 0.0536], ["S", 0.8368, 0.8454, 0.9976], ["S", 0.8384, 0.8471, 0.1111], ["Mo", 0.3372, 0.5122, 0.0549], ["S", 0.0034, 0.1797, 0.9969], ["S", 0.0045, 0.1801, 0.1108], ["Mo", 0.5045, 0.8467, 0.0549], ["S", 0.1713, 0.5127, 0.9978], ["S", 0.1701, 0.5124, 0.1112], ["Mo", 0.5051, 0.3459, 0.0543], ["S", 0.1707, 0.0128, 0.9969], ["S", 0.1713, 0.0149, 0.1099], ["Mo", 0.6717, 0.6791, 0.055], ["S", 0.3384, 0.347, 0.9976], ["S", 0.3372, 0.3453, 0.1111], ["Mo", 0.8382, 0.0132, 0.0541], ["S", 0.5045, 0.6792, 0.9993], ["S", 0.5043, 0.6795, 0.1118], ["Mo", 0.6716, 0.1806, 0.0542], ["S", 0.3382, 0.846, 0.9976], ["S", 0.3374, 0.8471, 0.1112], ["Mo", 0.8391, 0.5126, 0.0546], ["S", 0.5051, 0.18, 0.9973], ["S", 0.5043, 0.1794, 0.1109], ["Mo", 0.0043, 0.846, 0.0541], ["S", 0.6735, 0.5129, 0.9982], ["S", 0.6718, 0.5124, 0.1114], ["Mo", 0.0036, 0.3456, 0.0541], ["S", 0.6709, 0.0133, 0.9978], ["S", 0.6725, 0.015, 0.1108], ["O", 0.9413, 0.7893, 0.7567], ["Er", 0.7446, 0.0069, 0.6814], ["Si", 0.0112, 0.6403, 0.4916], ["O", 0.9386, 0.0154, 0.7755], ["O", 0.1926, 0.545, 0.7697], ["O", 0.315, 0.0114, 0.8427], ["O", 0.762, 0.9434, 0.2808], ["O", 0.6822, 0.8322, 0.6233], ["Si", 0.6473, 0.7057, 0.6615], ["O", 0.3072, 0.4628, 0.3618], ["Er", 0.7791, 0.5328, 0.5943], ["O", 0.6398, 0.7737, 0.7135], ["O", 0.5348, 0.5428, 0.904], ["Er", 0.635, 0.4929, 0.8398], ["O", 0.8832, 0.049, 0.5287], ["O", 0.16, 0.6365, 0.3742], ["O", 0.3714, 0.3641, 0.5976], ["O", 0.6062, 0.8932, 0.5187], ["O", 0.1786, 0.1019, 0.6279], ["Si", 0.2694, 0.2004, 0.5813], ["O", 0.5678, 0.1113, 0.5195], ["Si", 0.0392, 0.5222, 0.663], ["Si", 0.951, 0.3664, 0.5013], ["Er", 0.8749, 0.063, 0.343], ["O", 0.8814, 0.6243, 0.5233], ["Er", 0.7071, 0.4775, 0.4517], ["O", 0.064, 0.4016, 0.6884], ["Si", 0.8816, 0.1436, 0.5724], ["O", 0.9816, 0.2808, 0.4611], ["O", 0.9471, 0.3064, 0.5573], ["Si", 0.4843, 0.1107, 0.8303], ["O", 0.843, 0.5673, 0.806], ["O", 0.9838, 0.9029, 0.4569], ["Si", 0.2081, 0.6858, 0.7422], ["Er", 0.3657, 0.7274, 0.6271], ["O", 0.6169, 0.5898, 0.5687], ["O", 0.3155, 0.5537, 0.8801], ["Er", 0.8086, 0.5295, 0.7241], ["O", 0.7428, 0.1397, 0.365], ["O", 0.1596, 0.996, 0.2892], ["O", 0.2443, 0.0596, 0.4587], ["O", 0.8296, 0.823, 0.3695], ["O", 0.2798, 0.3336, 0.4465], ["O", 0.1779, 0.8968, 0.2044], ["Si", 0.1321, 0.9027, 0.4476], ["O", 0.9406, 0.8731, 0.5912], ["O", 0.0512, 0.8054, 0.846], ["Er", 0.4428, 0.6047, 0.7492], ["O", 0.9419, 0.1122, 0.6232], ["O", 0.8992, 0.115, 0.8541], ["O", 0.6253, 0.2746, 0.4069], ["O", 0.9309, 0.776, 0.254], ["O", 0.641, 0.4399, 0.2971], ["O", 0.1507, 0.7973, 0.4874], ["O", 0.5305, 0.4767, 0.7741], ["Er", 0.6991, 0.9582, 0.8281], ["O", 0.7054, 0.065, 0.7587], ["Er", 0.3831, 0.749, 0.3741], ["O", 0.9092, 0.6097, 0.3446], ["O", 0.0281, 0.0229, 0.2109], ["O", 0.7285, 0.6176, 0.6648], ["Si", 0.5806, 0.9971, 0.5546], ["Er", 0.0768, 0.1518, 0.4727], ["O", 0.0719, 0.5371, 0.5057], ["O", 0.0481, 0.272, 0.3229], ["O", 0.0615, 0.6291, 0.7112], ["O", 0.5013, 0.8253, 0.3115], ["O", 0.5918, 0.0718, 0.6817], ["O", 0.1218, 0.8431, 0.3929], ["O", 0.8028, 0.3512, 0.4858], ["O", 0.7161, 0.082, 0.5907], ["Er", 0.3341, 0.2355, 0.7755], ["O", 0.0079, 0.2748, 0.7743], ["Si", 0.013, 0.1591, 0.812], ["Si", 0.2041, 0.3144, 0.3338], ["O", 0.2682, 0.7613, 0.8683], ["O", 0.1604, 0.1947, 0.5427], ["Si", 0.2674, 0.1373, 0.3164], ["O", 0.4266, 0.8929, 0.5758], ["Si", 0.1288, 0.3902, 0.7409], ["Er", 0.7623, 0.8162, 0.54], ["Si", 0.3797, 0.4753, 0.4174], ["Si", 0.0149, 0.9554, 0.7391], ["O", 0.4068, 0.1466, 0.338], ["Si", 0.0096, 0.0031, 0.6278], ["Si", 0.0686, 0.9172, 0.2393], ["O", 0.833, 0.0035, 0.4276], ["O", 0.2677, 0.3781, 0.7341], ["Si", 0.5275, 0.2317, 0.5394], ["Si", 0.3894, 0.7195, 0.863], ["O", 0.5807, 0.057, 0.8529], ["Er", 0.6385, 0.2338, 0.3245], ["O", 0.776, 0.7454, 0.8383], ["Si", 0.4581, 0.5293, 0.5887], ["O", 0.4814, 0.1049, 0.7692], ["Si", 0.6083, 0.9317, 0.2703], ["O", 0.7086, 0.3131, 0.7351], ["O", 0.523, 0.469, 0.4084], ["O", 0.3985, 0.6213, 0.438], ["O", 0.508, 0.2662, 0.8409], ["O", 0.1921, 0.1706, 0.3653], ["Si", 0.9047, 0.7365, 0.8147], ["Er", 0.6934, 0.1221, 0.44], ["O", 0.5247, 0.3185, 0.4924], ["O", 0.4637, 0.902, 0.4339], ["Er", 0.4083, 0.2273, 0.4185], ["Si", 0.8291, 0.8528, 0.4271], ["Si", 0.2115, 0.8463, 0.8348], ["Si", 0.0376, 0.6701, 0.3813], ["O", 0.1795, 0.044, 0.7406], ["O", 0.9498, 0.608, 0.4352], ["O", 0.5288, 0.8139, 0.8982], ["O", 0.6383, 0.3276, 0.5796], ["O", 0.3867, 0.6097, 0.5624], ["O", 0.5454, 0.8517, 0.2174], ["O", 0.4703, 0.7405, 0.812], ["O", 0.477, 0.5916, 0.648], ["Si", 0.6221, 0.1432, 0.7354], ["Er", 0.7833, 0.6755, 0.3081], ["O", 0.3713, 0.1432, 0.5628], ["Er", 0.3844, 0.7543, 0.4949], ["O", 0.3408, 0.7277, 0.7074], ["O", 0.6179, 0.0838, 0.2713], ["O", 0.1736, 0.2106, 0.824], ["O", 0.1461, 0.6081, 0.6209], ["O", 0.2933, 0.2849, 0.2903], ["O", 0.8788, 0.4748, 0.6521], ["O", 0.7256, 0.726, 0.4625], ["O", 0.2214, 0.8025, 0.7792], ["O", 0.9509, 0.951, 0.6842], ["H", 0.584, 0.9126, 0.1896], ["H", 0.5444, 0.4075, 0.2882], ["H", 0.9376, 0.0086, 0.2212], ["H", 0.2487, 0.8848, 0.2206], ["H", 0.5234, 0.8752, 0.9223], ["H", 0.2185, 0.5054, 0.8899], ["H", 0.5844, 0.6359, 0.9182], ["H", 0.4368, 0.5229, 0.9004]]}, "structure_after_r2scan": {"lattice_angstrom": [[11.0, 0.0, 0.0], [-5.5, 9.526, 0.0], [0.0, 0.0, 27.371]], "sites_fractional": [["Mo", 0.1752, 0.6848, 0.0554], ["S", 0.8415, 0.3514, 0.9983], ["S", 0.8417, 0.3506, 0.1126], ["Mo", 0.3416, 0.0182, 0.055], ["S", 0.0086, 0.6845, 0.9984], ["S", 0.0091, 0.6854, 0.1126], ["Mo", 0.1748, 0.1846, 0.0548], ["S", 0.8415, 0.8507, 0.9982], ["S", 0.8423, 0.8516, 0.1126], ["Mo", 0.3415, 0.5172, 0.0556], ["S", 0.0077, 0.1842, 0.9979], ["S", 0.0086, 0.1844, 0.1122], ["Mo", 0.5081, 0.8509, 0.0557], ["S", 0.1747, 0.5175, 0.9984], ["S", 0.1744, 0.5173, 0.1124], ["Mo", 0.5084, 0.3511, 0.0554], ["S", 0.1748, 0.0177, 0.9977], ["S", 0.1755, 0.0195, 0.1117], ["Mo", 0.6757, 0.6845, 0.0558], ["S", 0.342, 0.3515, 0.9981], ["S", 0.3411, 0.3503, 0.1124], ["Mo", 0.8421, 0.0176, 0.0552], ["S", 0.5084, 0.6839, 0.9994], ["S", 0.5082, 0.6839, 0.1128], ["Mo", 0.6747, 0.185, 0.0553], ["S", 0.3419, 0.8511, 0.9983], ["S", 0.3415, 0.8518, 0.1125], ["Mo", 0.8427, 0.518, 0.0558], ["S", 0.5085, 0.1851, 0.998], ["S", 0.5078, 0.1843, 0.1124], ["Mo", 0.0087, 0.8516, 0.0553], ["S", 0.677, 0.518, 0.999], ["S", 0.6752, 0.5175, 0.1128], ["Mo", 0.0077, 0.3504, 0.0552], ["S", 0.6748, 0.018, 0.9985], ["S", 0.6756, 0.0185, 0.1122], ["O", 0.9444, 0.7885, 0.7545], ["Er", 0.7423, 0.0015, 0.6797], ["Si", 0.0088, 0.6364, 0.4921], ["O", 0.9331, 0.0119, 0.7728], ["O", 0.1912, 0.5433, 0.7677], ["O", 0.3106, 0.0104, 0.8391], ["O", 0.7664, 0.9719, 0.2799], ["O", 0.6762, 0.8289, 0.6227], ["Si", 0.6438, 0.7026, 0.661], ["O", 0.3116, 0.4629, 0.3664], ["Er", 0.7757, 0.5345, 0.593], ["O", 0.6367, 0.773, 0.7125], ["O", 0.5461, 0.5445, 0.9001], ["Er", 0.6349, 0.491, 0.8348], ["O", 0.8806, 0.0463, 0.5266], ["O", 0.166, 0.6355, 0.376], ["O", 0.3641, 0.362, 0.5971], ["O", 0.6037, 0.892, 0.5178], ["O", 0.1743, 0.0945, 0.6266], ["Si", 0.2667, 0.1966, 0.5809], ["O", 0.5672, 0.1108, 0.5192], ["Si", 0.0438, 0.528, 0.6598], ["Si", 0.9596, 0.3642, 0.4999], ["Er", 0.8708, 0.0667, 0.3445], ["O", 0.8723, 0.6098, 0.522], ["Er", 0.7104, 0.4614, 0.4509], ["O", 0.0656, 0.4049, 0.685], ["Si", 0.8807, 0.1407, 0.5708], ["O", 0.0146, 0.2963, 0.4615], ["O", 0.9487, 0.3039, 0.5564], ["Si", 0.4784, 0.1109, 0.8248], ["O", 0.8395, 0.5592, 0.8001], ["O", 0.9858, 0.9088, 0.4546], ["Si", 0.2085, 0.6849, 0.7402], ["Er", 0.3724, 0.7325, 0.6272], ["O", 0.6138, 0.5882, 0.569], ["O", 0.3239, 0.5608, 0.8826], ["Er", 0.8084, 0.5243, 0.72], ["O", 0.7363, 0.1376, 0.3656], ["O", 0.1489, 0.9937, 0.2944], ["O", 0.2474, 0.0569, 0.4596], ["O", 0.824, 0.8212, 0.37], ["O", 0.2911, 0.3331, 0.4503], ["O", 0.1679, 0.8966, 0.2086], ["Si", 0.131, 0.9016, 0.448], ["O", 0.9326, 0.8664, 0.5893], ["O", 0.0492, 0.7938, 0.8436], ["Er", 0.4412, 0.6049, 0.7479], ["O", 0.9378, 0.1061, 0.6218], ["O", 0.8918, 0.1154, 0.8497], ["O", 0.6184, 0.264, 0.4089], ["O", 0.9201, 0.7767, 0.2582], ["O", 0.6391, 0.4343, 0.3015], ["O", 0.1436, 0.7956, 0.4889], ["O", 0.5249, 0.4771, 0.7722], ["Er", 0.6935, 0.9646, 0.8242], ["O", 0.7019, 0.0645, 0.7548], ["Er", 0.3864, 0.7402, 0.3768], ["O", 0.9143, 0.6061, 0.3452], ["O", 0.0238, 0.0257, 0.2153], ["O", 0.726, 0.6153, 0.6642], ["Si", 0.579, 0.9961, 0.554], ["Er", 0.0826, 0.1518, 0.4716], ["O", 0.0728, 0.5372, 0.5067], ["O", 0.0463, 0.274, 0.329], ["O", 0.0622, 0.6297, 0.7092], ["O", 0.5128, 0.8225, 0.3168], ["O", 0.584, 0.0573, 0.6777], ["O", 0.1213, 0.8387, 0.394], ["O", 0.8081, 0.3367, 0.4816], ["O", 0.7154, 0.0793, 0.5896], ["Er", 0.3291, 0.239, 0.7731], ["O", 0.0043, 0.2715, 0.7692], ["Si", 0.0075, 0.1574, 0.8083], ["Si", 0.2022, 0.3147, 0.3391], ["O", 0.2737, 0.765, 0.8669], ["O", 0.1568, 0.1867, 0.542], ["Si", 0.2604, 0.1344, 0.321], ["O", 0.4247, 0.8903, 0.5746], ["Si", 0.128, 0.3903, 0.7376], ["Er", 0.7541, 0.8157, 0.5398], ["Si", 0.3882, 0.4758, 0.4213], ["Si", 0.0129, 0.954, 0.7371], ["O", 0.4002, 0.1438, 0.3424], ["Si", 0.0051, 0.9968, 0.6259], ["Si", 0.0597, 0.9172, 0.2437], ["O", 0.8298, 0.0067, 0.4271], ["O", 0.2684, 0.3804, 0.7317], ["Si", 0.5299, 0.2321, 0.5404], ["Si", 0.3948, 0.7229, 0.8624], ["O", 0.5782, 0.0616, 0.8478], ["Er", 0.6268, 0.2274, 0.3272], ["O", 0.7753, 0.7339, 0.8358], ["Si", 0.4542, 0.5273, 0.5886], ["O", 0.4755, 0.1014, 0.764], ["Si", 0.6028, 0.9342, 0.2737], ["O", 0.7015, 0.3079, 0.7277], ["O", 0.5316, 0.4699, 0.4109], ["O", 0.4036, 0.6207, 0.442], ["O", 0.4999, 0.2659, 0.8344], ["O", 0.19, 0.1709, 0.3708], ["Si", 0.9043, 0.7283, 0.8113], ["Er", 0.6798, 0.1063, 0.4394], ["O", 0.5294, 0.3194, 0.4932], ["O", 0.462, 0.8958, 0.4347], ["Er", 0.4077, 0.2267, 0.4211], ["Si", 0.8278, 0.8567, 0.4274], ["Si", 0.2119, 0.844, 0.8327], ["Si", 0.0418, 0.6669, 0.3825], ["O", 0.1774, 0.0483, 0.7386], ["O", 0.9505, 0.6018, 0.4354], ["O", 0.5382, 0.8243, 0.8948], ["O", 0.6422, 0.3278, 0.5802], ["O", 0.3875, 0.6127, 0.5624], ["O", 0.5363, 0.8483, 0.222], ["O", 0.4705, 0.7377, 0.8106], ["O", 0.4734, 0.5891, 0.6479], ["Si", 0.6148, 0.1377, 0.7299], ["Er", 0.7832, 0.6658, 0.3129], ["O", 0.3739, 0.1443, 0.5639], ["Er", 0.3833, 0.7519, 0.4965], ["O", 0.3424, 0.7262, 0.7061], ["O", 0.5893, 0.0745, 0.2753], ["O", 0.1683, 0.2104, 0.8207], ["O", 0.156, 0.6167, 0.6194], ["O", 0.287, 0.2818, 0.2949], ["O", 0.8842, 0.4829, 0.6483], ["O", 0.7274, 0.7349, 0.4647], ["O", 0.2247, 0.8024, 0.7771], ["O", 0.9462, 0.945, 0.6823], ["H", 0.5719, 0.9069, 0.1935], ["H", 0.5463, 0.407, 0.2894], ["H", 0.934, 0.0148, 0.2251], ["H", 0.2311, 0.8708, 0.2234], ["H", 0.5338, 0.8822, 0.9206], ["H", 0.2329, 0.518, 0.8978], ["H", 0.6017, 0.6393, 0.9127], ["H", 0.4485, 0.527, 0.8998]]}, "definitions": "The barrier for holes is the channel's valence edge less the insulator's, and that for electrons is the insulator's conduction edge less the channel's. By our own rule, the glass's valence edge passes over one filled level for every 20 anions, which in oxides usually puts it 0.2 to 0.7 eV under the highest, and with nitrogen can put it further. Its conduction edge passes over up to as many empty levels that are spread over fewer than ten atoms.", "run_times": ["r²SCAN and HSE06 on the channel in our DFT code, 2 runs (3 to 12 atoms): 8 to 30 s each on 16 vCPUs (AMD EPYC, Intel Xeon).", "melt, quench and vibrations of the glass with PET-MAD, 6 runs (112 atoms): 2,034 to 2,403 s each on 4 vCPUs (AMD EPYC).", "r²SCAN relaxation of the glass in our DFT code, 6 runs (112 atoms): 150 to 847 s each on 16 vCPUs (AMD EPYC, Intel Xeon).", "levels of the glass in our DFT code, once with HSE06 and twice with dielectric-dependent PBE0, 6 runs (112 atoms): 226 to 433 s each on 16 vCPUs (AMD EPYC).", "melt and quench of the film with PET-MAD, 16 runs (138 atoms): 1,962 to 2,757 s each on 4 vCPUs (AMD EPYC).", "relaxation of the sheet on the film with PET-MAD and D3, 16 runs (174 atoms): 314 to 803 s each on 4 vCPUs (AMD EPYC, Intel Xeon).", "r²SCAN+rVV10 relaxation of the stack in our DFT code, 16 runs (174 atoms): 73 to 427 s each on 16 vCPUs (AMD EPYC, Intel Xeon)."]}